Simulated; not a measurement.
{"formula": "Mg13Ir3", "space_group": "R-3c", "property": "surface energy and work function", "of": {"face": "(0 1 -1 2)", "termination": "half a plane of Mg, with 2 Mg at 0.52 Å beneath it as cut"}, "method": {"name": "r²SCAN on a slab", "program": "dft", "known_error": "In our r²SCAN tests, work functions were 0.2 eV too low on average and up to 0.7 (37 faces of 16 crystals), and five elements' mean surface energies within 21% of measurement; compounds' are untested."}, "notes": ["The surface stress is rough: in our test on one face of a metal, it went from 0.8 to 1.9 N/m with the mesh and the thickness.", "The cut leaves half of one plane on each side, and a face that ends in a whole plane can have very different values.", "The cut breaks 29.8 Mg–Mg (2.91 to 3.19 Å) and 11.7 Mg–Ir (2.69 to 2.82 Å) bonds per nm², for the two new faces together.", "The slab is bare and stoichiometric. A learned potential (PET-OMat) chose its cut and starting positions, from which r²SCAN relaxed it, with its middle held. A reconstruction may have been missed, and no other thickness was tried.", "The values leave out spin–orbit coupling."], "caution": "Some of these results are doubtful; see the notes after them.", "values": {"surface_energy_J_per_m2": 1.01, "work_function_eV": 3.16, "tensile_surface_stress_averaged_over_directions_N_per_m": 1.2, "outer_atoms_move_out_from_slab_middle_A": {"Mg": {"least": -0.81, "greatest": 0.19}}}, "structure": {"cell": {"a": 15.983, "c": 8.436}, "sites": [["Mg", "6a", 0, 0, 0.25], ["Mg", "18d", 0.5, 0, 0], ["Mg", "18e", 0.3686, 0, 0.25], ["Mg", "36f", 0.0318, 0.1757, 0.0789], ["Ir", "18e", 0.8279, 0, 0.25]], "relaxed_in": "r²SCAN", "starting_structure": "a measured one from the Crystallography Open Database", "slab": {"atoms": 96, "thickness_A": 12.1, "surface_cell": {"a": 9.65, "b": 15.98, "gamma": 90.0}}}, "ground_state": {"method": "r²SCAN", "program": "dft", "energy_above_hull_meV_per_atom": 20, "magnetic_order": "none"}, "notes_on_the_results": {"notes": ["Relaxing forms new Mg–Ir bonds of 2.67 Å in place of severed ones.", "It moves Mg atoms by up to 3.0 Å, so the values are of a face that has rearranged, and may no longer end as it was cut.", "Another cut of this face, which the learned potential puts about as low or lower, wasn't calculated to the end or failed a check."]}, "run_times": {"this_property": ["The learned potential PET-OMat, first guess at the structure, which DFT may not use (32 atoms): 10 s on 4 vCPUs (AMD EPYC).", "The learned potential PET-OMat, screening and relaxations of candidate slabs, 4 runs: from 82 s (at most 112 atoms, 1 face) to 6.5 min (at most 112 atoms, 7 faces) on 16 vCPUs (AMD EPYC), summing to 15 min.", "r²SCAN relaxation in a fixed cell, 6 runs (cell with vacuum): from 2.0 min (64 atoms, 16 k-points, 4 steps) to 5.4 min (96 atoms, 12 k-points, 10 steps) on 16 vCPUs (AMD EPYC), summing to 19 min.", "r²SCAN single point, 9 runs: from 54 s (32 atoms, 324 k-points) to 3.4 min (32 atoms, 408 k-points) on 16 vCPUs (AMD EPYC), summing to 19 min.", "Together these used 14 vCPU-hours.", "These runs were for 6 cuts of its faces together."]}}